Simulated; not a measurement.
{"formula": "YPt2Al", "space_group": "P6_3/mmc", "property": "relaxed structure and formation energy", "method": {"name": "r²SCAN", "program": "our DFT code", "known_error": "On alloys and other crystals with few anions or none in our tests, it missed measured formation enthalpies by 0.05 eV per atom and volumes by 1.5% on average. Its competing phases and elements may have used any of our builds. Put on one zero, their energies agreed within 0.13 meV per atom in nine of ten, but about one magnetic run in fifty ended in another state."}, "notes": ["A learned potential took the relaxation's first steps, and DFT finished it. No distortion of lower symmetry was looked for, except any that an order of spins or orbitals brings, so the crystal may be unstable against one.", "The values with spin–orbit coupling rest on a further run, with no atom moved. All the others leave it out. In our tests on six compounds, our DFT code and VASP differed by 0.01 eV per atom on average in the coupling's effect on the formation energy.", "The hull is built from a list of measured and predicted phases of these elements, in the same method. Most of those were relaxed by a learned potential and then loosely by DFT, which in a few left the potential's cell as it was.", "In our tests the cohesive energies of 22 transition metals missed by 0.4 eV per atom on average, and a compound carries its elements' errors in proportion.", "The states at the Fermi level are averaged over about 0.1 eV.", "The formation energy is relative to hcp Y (ferromagnetic in r²SCAN, unlike the real metal; the moments lower that metal by about 40 meV per Y atom), fcc Pt and fcc Al.", "Our list of phases has no other structure of this formula, so none was compared."], "values": {"formation_energy_eV_per_atom": -1.262, "energy_above_hull_meV_per_atom": 18, "cohesive_energy_eV_per_atom": 6.03, "band_gap_eV": 0.0, "states_at_fermi_level_per_eV_per_atom": 0.49, "unenhanced_sommerfeld_coefficient_mJ_per_K2_per_mol_of_atoms": 1.14, "density_g_per_cm3": 11.27, "volume_Å3_per_atom": 18.63, "magnetic_order": "none", "formation_energy_with_spin_orbit_eV_per_atom": -1.234, "band_gap_with_spin_orbit_eV": 0.0, "states_at_fermi_level_with_spin_orbit_per_eV_per_atom": 0.49, "dimensions_of_bonding": 3, "is_polar": false, "nearest_neighbours_Å": {"Pt–Al": 2.6, "Y–Pt": 2.94}, "neighbours": {"Y": "8 Pt (6 at 2.94 and 2 at 3.07 Å) and 6 Al at 3.40 Å", "Pt": "3 Al at 2.60 Å, 4 Pt (3 at 2.91 and 1 at 3.12 Å) and 4 Y (3 at 2.94 and 1 at 3.07 Å)", "Al": "6 Pt at 2.60 Å and 6 Y at 3.40 Å [distorted icosahedron]"}, "lowest_mixture_of_other_formulas": [{"formula": "YPt3Al2", "space_group": "P6_3/mmc", "share_of_atoms": 0.75, "formation_energy_eV_per_atom": -1.257, "structure_is_from": "OQMD"}, {"formula": "YPt", "space_group": "Pnma", "share_of_atoms": 0.25, "formation_energy_eV_per_atom": -1.351, "structure_is_from": "the Materials Project"}], "energy_above_that_mixture_meV_per_atom": 18}, "structure": {"cell": {"a": 4.312, "c": 9.256}, "sites": [["Y", "2c", "1/3", "2/3", 0.25], ["Pt", "4f", "1/3", "2/3", 0.5816], ["Al", "2a", 0, 0, 0]], "relaxed_in": "r²SCAN", "before_relaxation": {"source": "a calculated one from the Open Quantum Materials Database", "space_group": "P6_3/mmc", "cell": {"a": 4.345, "c": 9.259}, "sites": [["Y", "2c", "1/3", "2/3", 0.25], ["Pt", "4f", "1/3", "2/3", 0.5822], ["Al", "2a", 0, 0, 0]]}}, "notes_on_the_results": {"notes": ["The relaxed crystal is itself among the listed phases, one built by analogy with a form of YPd₂Al.", "No lower state came from starting with parallel or opposed spins."]}, "run_times": {"relaxation_and_ground_state": ["The learned potential PET-MAD, first guess at the structure, which DFT may not use (8 atoms): 11 s on 4 vCPUs (AMD EPYC).", "Our DFT code, r²SCAN single point, 8 runs: from 4 s (8 atoms, 256 k-points, light settings) to 15 s (8 atoms, 864 k-points) on 4 vCPUs (AMD EPYC), summing to 65 s.", "Our DFT code, r²SCAN single point, 2 runs (16 atoms, 128 k-points, spin-polarised, light settings): 14 to 15 s each on 16 vCPUs (AMD EPYC).", "Our DFT code, r²SCAN relaxation (8 atoms, 324 k-points, 5 steps): 19 s on 4 vCPUs (AMD EPYC).", "Our DFT code, r²SCAN relaxation (8 atoms, 864 k-points, 4 steps): 10 s on 16 vCPUs (AMD EPYC).", "Our DFT code, r²SCAN single point with band energies (8 atoms, 405 k-points, bands at 128 k-points): 12 s on 4 vCPUs (AMD EPYC).", "Our DFT code, r²SCAN single point with density of states (8 atoms, 196 k-points, 1,568-point k-mesh for the density of states): 11 s on 4 vCPUs (AMD EPYC).", "Our DFT code, r²SCAN+SOC single point with density of states (8 atoms, 196 k-points, 1,568-point k-mesh for the density of states): 16 s on 16 vCPUs (AMD EPYC).", "Together these used 23 vCPU-minutes."]}}